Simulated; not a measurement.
{"material": "amorphous Ga₁O₁.₀₉N₀.₂₇ on GaN", "family": "amorphous insulators on GaN and silicon carbide", "design": {"channel": "GaN", "host": "Ga", "guest": null, "share": 0.3, "nitrogen": 0.2}, "what": "one periodic stack of amorphous Ga₁O₁.₀₉N₀.₂₇ and GaN(0001), with two interfaces", "formula": "Ga177H18N137O69", "method": "Quenched from the melt with the learned potential PET-MAD, and partly relaxed in r²SCAN with the channel's inner planes held. The barriers use this stack's line-up, HSE06 edges for the channel, and dielectric-dependent PBE0 edges for the vibrating glass. The channel is two mirrored halves, whose backs are capped with hydrogen and face each other across a gap.", "check_against_measurements": {"summary": "Barriers for holes were compared with 18 photoemission values from three groups, mostly of simple oxides on GaN. A change of insulator within one group's values was 0.63 eV off, against 1.03 eV for predicting no change, but among the metal oxides alone it was hardly better than predicting no change. Barriers for electrons failed the same check (1.6 eV off, no better than no change), and oxynitrides, the interface's own dipole and the other properties are unchecked.", "properties": {"barrier for holes": {"bar": "missed, with an error in a change of 0.63 eV, where 0.5 was allowed and predicting no change gives 1.03", "least_change_taken_as_resolved": "0.65 eV"}}, "failed": {"barrier for electrons": "an error in a change of 1.63 eV, against a bar of 0.50 and 1.60 for predicting no change"}}, "known_limit": "Against 12 measured cases on GaN and SiC, ten of this method's conduction edges were within about 0.8 eV, as often high as low. MgO's was about 3 eV too low, and that of an oxide of Al and Ti 1.5 eV too high. So a change in the barrier for electrons between insulators was no better than predicting none.", "caveats": ["By our own rule, a cell is partly crystallised if its cations' strongest Bragg peak is over half a perfect crystal's. Glassy ones have 0.15 to 0.4 of it, and some lie between.", "The hybrid's gaps of these glasses can miss those of real films by about 2 eV either way. Silica's is 9.9 eV against a measured 8.9 (Afanas'ev and Stesmans, 2000), and MgO's barriers on GaN are 2.3 eV for holes and 0.1 for electrons, against a measured 1.2 and 2.8 (Supardan and colleagues, 2019)."], "against_photoemission": "This very pair wasn't compared. In the check's Ga₂O₃ on GaN, the insulator's conduction edge over the channel's valence edge is 0.38 eV below one group's measured value, and the barrier for holes is within 0.1 eV of one group's measured value. Nitrogen moves the valence edge, and this design may miss by another amount.", "quench_ps": 13.8, "partly_crystallised": false, "strongest_bragg_peak_of_the_cations": 0.289, "barriers_ev": {"electrons": -0.186, "holes": 0.668}, "r2scan_gap_at_one_k_point_ev": 2.065, "largest_force_left_ev_angstrom": 0.173, "structure_from_learned_potential": {"lattice_angstrom": [[9.567, 5.524, 0.0], [-9.567, 5.524, 0.0], [0.0, 0.0, 47.771]], "sites_fractional": [["Ga", 0.0003, 0.5037, 0.5866], ["Ga", 0.1668, 0.8336, 0.5878], ["Ga", 0.003, 0.0072, 0.5867], ["Ga", 0.1654, 0.3362, 0.586], ["Ga", 0.3354, 0.669, 0.5894], ["Ga", 0.3377, 0.1732, 0.5867], ["Ga", 0.4985, 0.5027, 0.5878], ["Ga", 0.6706, 0.8402, 0.5878], ["Ga", 0.4979, 0.0016, 0.5899], ["Ga", 0.6682, 0.3358, 0.5867], ["Ga", 0.8348, 0.6701, 0.587], ["Ga", 0.8353, 0.1724, 0.5863], ["N", 0.1695, 0.6695, 0.5741], ["N", 0.333, 0.0021, 0.5746], ["N", 0.1702, 0.1713, 0.5736], ["N", 0.3328, 0.5035, 0.5737], ["N", 0.5007, 0.8365, 0.5749], ["N", 0.5035, 0.3386, 0.5736], ["N", 0.6669, 0.6708, 0.5748], ["N", 0.836, 0.0051, 0.5736], ["N", 0.6642, 0.1662, 0.5742], ["N", 0.8333, 0.5025, 0.5734], ["N", 0.0024, 0.8387, 0.5742], ["N", 0.0, 0.3376, 0.5728], ["Ga", 0.1677, 0.6671, 0.5333], ["Ga", 0.3338, 1.0, 0.5335], ["Ga", 0.1673, 0.1672, 0.5328], ["Ga", 0.3335, 0.5011, 0.5332], ["Ga", 0.4997, 0.8338, 0.5339], ["Ga", 0.5006, 0.3343, 0.533], ["Ga", 0.6664, 0.6671, 0.5335], ["Ga", 0.8334, 0.0004, 0.5329], ["Ga", 0.6656, 0.1659, 0.5333], ["Ga", 0.8333, 0.5001, 0.5328], ["Ga", 0.0007, 0.834, 0.5332], ["Ga", 0.9999, 0.3339, 0.5325], ["N", 0.0, 0.5, 0.5196], ["N", 0.1667, 0.8333, 0.5196], ["N", 0.0, 0.0, 0.5196], ["N", 0.1667, 0.3333, 0.5196], ["N", 0.3333, 0.6667, 0.5196], ["N", 0.3333, 0.1667, 0.5196], ["N", 0.5, 0.5, 0.5196], ["N", 0.6667, 0.8333, 0.5196], ["N", 0.5, 0.0, 0.5196], ["N", 0.6667, 0.3333, 0.5196], ["N", 0.8333, 0.6667, 0.5196], ["N", 0.8333, 0.1667, 0.5196], ["Ga", 0.0, 0.5, 0.4786], ["Ga", 0.1667, 0.8333, 0.4786], ["Ga", 0.0, 0.0, 0.4786], ["Ga", 0.1667, 0.3333, 0.4786], ["Ga", 0.3333, 0.6667, 0.4786], ["Ga", 0.3333, 0.1667, 0.4786], ["Ga", 0.5, 0.5, 0.4786], ["Ga", 0.6667, 0.8333, 0.4786], ["Ga", 0.5, 0.0, 0.4786], ["Ga", 0.6667, 0.3333, 0.4786], ["Ga", 0.8333, 0.6667, 0.4786], ["Ga", 0.8333, 0.1667, 0.4786], ["N", 0.1667, 0.6667, 0.4652], ["N", 0.3333, 1.0, 0.4652], ["N", 0.1667, 0.1667, 0.4652], ["N", 0.3333, 0.5, 0.4652], ["N", 0.5, 0.8333, 0.4652], ["N", 0.5, 0.3333, 0.4652], ["N", 0.6667, 0.6667, 0.4652], ["N", 0.8333, 1.0, 0.4652], ["N", 0.6667, 0.1667, 0.4652], ["N", 0.8333, 0.5, 0.4652], ["N", 0.0, 0.8333, 0.4652], ["N", 1.0, 0.3333, 0.4652], ["Ga", 0.1667, 0.6667, 0.4242], ["Ga", 0.3333, 1.0, 0.4242], ["Ga", 0.1667, 0.1667, 0.4242], ["Ga", 0.3333, 0.5, 0.4242], ["Ga", 0.5, 0.8333, 0.4242], ["Ga", 0.5, 0.3333, 0.4242], ["Ga", 0.6667, 0.6667, 0.4242], ["Ga", 0.8333, 1.0, 0.4242], ["Ga", 0.6667, 0.1667, 0.4242], ["Ga", 0.8333, 0.5, 0.4242], ["Ga", 0.0, 0.8333, 0.4242], ["Ga", 1.0, 0.3333, 0.4242], ["N", 0.0, 0.5, 0.4108], ["N", 0.1667, 0.8333, 0.4108], ["N", 0.0, 0.0, 0.4108], ["N", 0.1667, 0.3333, 0.4108], ["N", 0.3333, 0.6667, 0.4108], ["N", 0.3333, 0.1667, 0.4108], ["N", 0.5, 0.5, 0.4108], ["N", 0.6667, 0.8333, 0.4108], ["N", 0.5, 0.0, 0.4108], ["N", 0.6667, 0.3333, 0.4108], ["N", 0.8333, 0.6667, 0.4108], ["N", 0.8333, 0.1667, 0.4108], ["Ga", 0.0, 0.5, 0.3699], ["Ga", 0.1667, 0.8333, 0.3699], ["Ga", 0.0, 0.0, 0.3699], ["Ga", 0.1667, 0.3333, 0.3699], ["Ga", 0.3333, 0.6667, 0.3699], ["Ga", 0.3333, 0.1667, 0.3699], ["Ga", 0.5, 0.5, 0.3699], ["Ga", 0.6667, 0.8333, 0.3699], ["Ga", 0.5, 0.0, 0.3699], ["Ga", 0.6667, 0.3333, 0.3699], ["Ga", 0.8333, 0.6667, 0.3699], ["Ga", 0.8333, 0.1667, 0.3699], ["N", 0.1667, 0.6667, 0.3565], ["N", 0.3333, 1.0, 0.3565], ["N", 0.1667, 0.1667, 0.3565], ["N", 0.3333, 0.5, 0.3565], ["N", 0.5, 0.8333, 0.3565], ["N", 0.5, 0.3333, 0.3565], ["N", 0.6667, 0.6667, 0.3565], ["N", 0.8333, 1.0, 0.3565], ["N", 0.6667, 0.1667, 0.3565], ["N", 0.8333, 0.5, 0.3565], ["N", 0.0, 0.8333, 0.3565], ["N", 1.0, 0.3333, 0.3565], ["H", 0.3333, 1.0, 0.3351], ["H", 0.1667, 0.1667, 0.3351], ["H", 0.3333, 0.5, 0.3351], ["H", 0.5, 0.8333, 0.3351], ["H", 0.6667, 0.6667, 0.3351], ["H", 0.6667, 0.1667, 0.3351], ["H", 0.8333, 0.5, 0.3351], ["H", 0.0, 0.8333, 0.3351], ["H", 1.0, 0.3333, 0.3351], ["Ga", 0.0051, 0.4996, 0.9998], ["Ga", 0.1694, 0.8303, 0.9981], ["Ga", 0.0006, 0.9947, 0.0011], ["Ga", 0.168, 0.3313, 0.0023], ["Ga", 0.3444, 0.6711, 0.9932], ["Ga", 0.3334, 0.1631, 0.0018], ["Ga", 0.499, 0.4949, 0.0004], ["Ga", 0.6698, 0.8325, 0.0013], ["Ga", 0.4988, 0.9971, 0.0023], ["Ga", 0.6667, 0.3254, 0.0004], ["Ga", 0.83, 0.6577, 0.0005], ["Ga", 0.8319, 0.1632, 0.0], ["N", 0.1748, 0.6667, 0.0114], ["N", 0.3299, 0.9953, 0.0141], ["N", 0.1661, 0.1628, 0.0141], ["N", 0.3355, 0.5025, 0.0122], ["N", 0.5015, 0.8303, 0.0128], ["N", 0.502, 0.3304, 0.0135], ["N", 0.6654, 0.6621, 0.0135], ["N", 0.8359, 0.9992, 0.0139], ["N", 0.6675, 0.1622, 0.0145], ["N", 0.8345, 0.4939, 0.0135], ["N", 0.0005, 0.8263, 0.0129], ["N", 0.9997, 0.3304, 0.0135], ["Ga", 0.169, 0.6672, 0.053], ["Ga", 0.3321, 0.9987, 0.0547], ["Ga", 0.1664, 0.166, 0.0549], ["Ga", 0.3342, 0.5022, 0.0536], ["Ga", 0.499, 0.8315, 0.0539], ["Ga", 0.5007, 0.3334, 0.0545], ["Ga", 0.6667, 0.666, 0.0545], ["Ga", 0.8337, 0.0003, 0.0546], ["Ga", 0.6672, 0.1664, 0.0549], ["Ga", 0.8338, 0.4992, 0.0543], ["Ga", 0.0007, 0.8321, 0.0541], ["Ga", 0.9994, 0.3331, 0.0544], ["N", 0.0, 0.5, 0.0678], ["N", 0.1667, 0.8333, 0.0678], ["N", 0.0, 0.0, 0.0678], ["N", 0.1667, 0.3333, 0.0678], ["N", 0.3333, 0.6667, 0.0678], ["N", 0.3333, 0.1667, 0.0678], ["N", 0.5, 0.5, 0.0678], ["N", 0.6667, 0.8333, 0.0678], ["N", 0.5, 0.0, 0.0678], ["N", 0.6667, 0.3333, 0.0678], ["N", 0.8333, 0.6667, 0.0678], ["N", 0.8333, 0.1667, 0.0678], ["Ga", 0.0, 0.5, 0.1087], ["Ga", 0.1667, 0.8333, 0.1087], ["Ga", 0.0, 0.0, 0.1087], ["Ga", 0.1667, 0.3333, 0.1087], ["Ga", 0.3333, 0.6667, 0.1087], ["Ga", 0.3333, 0.1667, 0.1087], ["Ga", 0.5, 0.5, 0.1087], ["Ga", 0.6667, 0.8333, 0.1087], ["Ga", 0.5, 0.0, 0.1087], ["Ga", 0.6667, 0.3333, 0.1087], ["Ga", 0.8333, 0.6667, 0.1087], ["Ga", 0.8333, 0.1667, 0.1087], ["N", 0.1667, 0.6667, 0.1221], ["N", 0.3333, 1.0, 0.1221], ["N", 0.1667, 0.1667, 0.1221], ["N", 0.3333, 0.5, 0.1221], ["N", 0.5, 0.8333, 0.1221], ["N", 0.5, 0.3333, 0.1221], ["N", 0.6667, 0.6667, 0.1221], ["N", 0.8333, 1.0, 0.1221], ["N", 0.6667, 0.1667, 0.1221], ["N", 0.8333, 0.5, 0.1221], ["N", 0.0, 0.8333, 0.1221], ["N", 1.0, 0.3333, 0.1221], ["Ga", 0.1667, 0.6667, 0.1631], ["Ga", 0.3333, 1.0, 0.1631], ["Ga", 0.1667, 0.1667, 0.1631], ["Ga", 0.3333, 0.5, 0.1631], ["Ga", 0.5, 0.8333, 0.1631], ["Ga", 0.5, 0.3333, 0.1631], ["Ga", 0.6667, 0.6667, 0.1631], ["Ga", 0.8333, 1.0, 0.1631], ["Ga", 0.6667, 0.1667, 0.1631], ["Ga", 0.8333, 0.5, 0.1631], ["Ga", 0.0, 0.8333, 0.1631], ["Ga", 1.0, 0.3333, 0.1631], ["N", 0.0, 0.5, 0.1765], ["N", 0.1667, 0.8333, 0.1765], ["N", 0.0, 0.0, 0.1765], ["N", 0.1667, 0.3333, 0.1765], ["N", 0.3333, 0.6667, 0.1765], ["N", 0.3333, 0.1667, 0.1765], ["N", 0.5, 0.5, 0.1765], ["N", 0.6667, 0.8333, 0.1765], ["N", 0.5, 0.0, 0.1765], ["N", 0.6667, 0.3333, 0.1765], ["N", 0.8333, 0.6667, 0.1765], ["N", 0.8333, 0.1667, 0.1765], ["Ga", 0.0, 0.5, 0.2175], ["Ga", 0.1667, 0.8333, 0.2175], ["Ga", 0.0, 0.0, 0.2175], ["Ga", 0.1667, 0.3333, 0.2175], ["Ga", 0.3333, 0.6667, 0.2175], ["Ga", 0.3333, 0.1667, 0.2175], ["Ga", 0.5, 0.5, 0.2175], ["Ga", 0.6667, 0.8333, 0.2175], ["Ga", 0.5, 0.0, 0.2175], ["Ga", 0.6667, 0.3333, 0.2175], ["Ga", 0.8333, 0.6667, 0.2175], ["Ga", 0.8333, 0.1667, 0.2175], ["N", 0.1667, 0.6667, 0.2309], ["N", 0.3333, 1.0, 0.2309], ["N", 0.1667, 0.1667, 0.2309], ["N", 0.3333, 0.5, 0.2309], ["N", 0.5, 0.8333, 0.2309], ["N", 0.5, 0.3333, 0.2309], ["N", 0.6667, 0.6667, 0.2309], ["N", 0.8333, 1.0, 0.2309], ["N", 0.6667, 0.1667, 0.2309], ["N", 0.8333, 0.5, 0.2309], ["N", 0.0, 0.8333, 0.2309], ["N", 1.0, 0.3333, 0.2309], ["H", 0.3333, 1.0, 0.2522], ["H", 0.1667, 0.1667, 0.2522], ["H", 0.3333, 0.5, 0.2522], ["H", 0.5, 0.8333, 0.2522], ["H", 0.6667, 0.6667, 0.2522], ["H", 0.6667, 0.1667, 0.2522], ["H", 0.8333, 0.5, 0.2522], ["H", 0.0, 0.8333, 0.2522], ["H", 1.0, 0.3333, 0.2522], ["O", 0.0868, 0.9696, 0.7654], ["Ga", 0.5103, 0.8395, 0.6429], ["Ga", 0.591, 0.9754, 0.8205], ["Ga", 0.182, 0.2884, 0.8362], ["N", 0.7353, 0.1498, 0.8072], ["O", 0.9148, 0.0169, 0.9105], ["O", 0.0985, 0.6078, 0.9053], ["O", 0.5236, 0.995, 0.7158], ["Ga", 0.3145, 0.7396, 0.7894], ["Ga", 0.9824, 0.1606, 0.7154], ["O", 0.1708, 0.0032, 0.6629], ["O", 0.5628, 0.3835, 0.8765], ["N", 0.0591, 0.3582, 0.8308], ["O", 0.744, 0.6473, 0.7209], ["Ga", 0.1733, 0.533, 0.7343], ["Ga", 0.9959, 0.3406, 0.6472], ["N", 0.4606, 0.1056, 0.9127], ["O", 0.6488, 0.476, 0.6675], ["N", 0.3547, 0.6913, 0.9527], ["Ga", 0.4352, 0.0118, 0.7642], ["N", 0.3116, 0.3376, 0.6679], ["O", 0.6837, 0.3138, 0.9615], ["Ga", 0.1665, 0.6564, 0.6465], ["O", 0.1543, 0.1901, 0.8013], ["Ga", 0.2954, 0.1451, 0.8085], ["O", 0.4455, 0.1487, 0.7927], ["Ga", 0.4168, 0.2323, 0.8964], ["N", 0.1754, 0.8894, 0.8759], ["O", 0.6847, 0.8286, 0.9624], ["Ga", 0.3221, 0.3238, 0.9463], ["O", 0.1407, 0.1387, 0.7157], ["N", 0.6311, 0.7141, 0.9112], ["Ga", 0.7474, 0.8059, 0.8301], ["O", 0.3796, 0.5266, 0.854], ["Ga", 0.5052, 0.1805, 0.7109], ["O", 0.8422, 0.2088, 0.721], ["Ga", 0.3887, 0.811, 0.7029], ["N", 0.6066, 0.8388, 0.8398], ["O", 0.8838, 0.8875, 0.8039], ["O", 0.9771, 0.9661, 0.9624], ["O", 0.9112, 0.5688, 0.8637], ["Ga", 0.7417, 0.406, 0.8699], ["O", 0.97, 0.6586, 0.6678], ["O", 0.0373, 0.3181, 0.91], ["Ga", 0.6718, 0.9796, 0.7012], ["O", 0.6753, 0.3366, 0.626], ["Ga", 0.9671, 0.4253, 0.8934], ["Ga", 0.6316, 0.4793, 0.7061], ["O", 0.3523, 0.0617, 0.7342], ["O", 0.1664, 0.824, 0.6275], ["O", 0.492, 0.484, 0.9605], ["Ga", 0.834, 0.9964, 0.946], ["O", 0.8705, 0.8643, 0.6672], ["O", 0.826, 0.2861, 0.8699], ["O", 0.9231, 0.3752, 0.7743], ["O", 0.3272, 0.1672, 0.9629], ["Ga", 0.8161, 0.5083, 0.6466], ["Ga", 0.0065, 0.3255, 0.9485], ["Ga", 0.8017, 0.1796, 0.7635], ["O", 0.8393, 0.3531, 0.667], ["O", 0.8041, 0.4099, 0.9108], ["O", 0.2426, 0.8409, 0.7724], ["N", 0.341, 0.6702, 0.6301], ["Ga", 0.059, 0.6978, 0.7015], ["Ga", 0.6701, 0.1752, 0.6455], ["O", 0.8427, 0.1911, 0.6251], ["Ga", 0.8098, 0.8284, 0.8957], ["Ga", 0.0024, 0.8322, 0.647], ["Ga", 0.0782, 0.4169, 0.795], ["Ga", 0.6571, 0.646, 0.9449], ["Ga", 0.7845, 0.548, 0.8114], ["O", 0.4667, 0.4826, 0.6256], ["O", 0.3589, 0.2952, 0.8347], ["O", 0.1467, 0.4931, 0.6667], ["Ga", 0.5042, 0.4675, 0.8482], ["O", 0.4792, 0.0094, 0.8506], ["O", 0.0284, 0.8362, 0.7152], ["N", 0.1809, 0.9575, 0.8216], ["N", 0.8184, 0.64, 0.9601], ["O", 0.9554, 0.6526, 0.7912], ["O", 0.2971, 0.7366, 0.8297], ["Ga", 0.2816, 0.8893, 0.8446], ["O", 0.7224, 0.0623, 0.6675], ["O", 0.9983, 0.1741, 0.6705], ["O", 0.9316, 0.7682, 0.9105], ["N", 0.8315, 0.1587, 0.959], ["O", 0.9408, 0.1366, 0.7607], ["N", 0.0088, 0.4957, 0.9592], ["Ga", 0.9926, 0.0447, 0.7841], ["Ga", 0.1775, 0.6613, 0.942], ["Ga", 0.1534, 0.1646, 0.6522], ["O", 0.6837, 0.3443, 0.7163], ["O", 0.8565, 0.6728, 0.6248], ["O", 0.4894, 0.899, 0.7863], ["Ga", 0.8538, 0.3665, 0.7053], ["O", 0.7188, 0.376, 0.8292], ["O", 0.3505, 0.1823, 0.6256], ["Ga", 0.497, 0.9838, 0.8894], ["O", 0.4122, 0.7859, 0.8894], ["Ga", 0.8443, 0.0088, 0.6483], ["N", 0.2782, 0.2643, 0.9095], ["O", 0.8775, 0.8486, 0.8598], ["Ga", 0.8916, 0.5186, 0.7599], ["O", 0.2331, 0.7769, 0.6826], ["O", 0.9997, 0.5068, 0.6255], ["O", 0.1649, 0.3217, 0.963], ["O", 0.717, 0.4439, 0.7775], ["O", 0.3314, 0.6985, 0.7327], ["O", 0.2171, 0.5562, 0.7761], ["O", 0.0027, 0.02, 0.6258], ["O", 0.6701, 0.6026, 0.8291], ["N", 0.9962, 0.5379, 0.7259], ["Ga", 0.9886, 0.8132, 0.947], ["Ga", 0.8312, 0.4804, 0.9465], ["Ga", 0.0739, 0.9572, 0.8542], ["N", 0.4941, 0.0042, 0.6309], ["Ga", 0.3038, 0.4837, 0.6451], ["O", 0.5262, 0.8063, 0.6815], ["Ga", 0.5021, 0.7756, 0.9241], ["O", 0.6222, 0.9872, 0.918], ["O", 0.8184, 0.961, 0.7158], ["O", 0.4553, 0.3465, 0.7191], ["Ga", 0.0333, 0.7149, 0.8862], ["Ga", 0.2869, 0.3241, 0.7069], ["O", 0.6804, 0.8747, 0.6263], ["N", 0.1704, 0.8373, 0.9558], ["Ga", 0.4295, 0.7116, 0.8542], ["O", 0.0927, 0.1373, 0.8619], ["Ga", 0.0917, 0.8425, 0.7897], ["Ga", 0.8634, 0.2592, 0.8341], ["Ga", 0.647, 0.1385, 0.9425], ["Ga", 0.847, 0.814, 0.7041], ["Ga", 0.3375, 0.0167, 0.9446], ["Ga", 0.165, 0.0012, 0.73], ["O", 0.1585, 0.3685, 0.7237], ["O", 0.4856, 0.1729, 0.6719], ["O", 0.6268, 0.1618, 0.7593], ["O", 0.4898, 0.0232, 0.9646], ["Ga", 0.3394, 0.0273, 0.6468], ["Ga", 0.4775, 0.3476, 0.6498], ["Ga", 0.0872, 0.1809, 0.8995], ["Ga", 0.6421, 0.2599, 0.7943], ["O", 0.1471, 0.3298, 0.6247]]}, "structure_after_r2scan": {"lattice_angstrom": [[9.567, 5.524, 0.0], [-9.567, 5.524, 0.0], [0.0, 0.0, 47.771]], "sites_fractional": [["Ga", 0.9996, 0.5018, 0.5862], ["Ga", 0.1656, 0.8318, 0.5877], ["Ga", 0.0031, 0.0049, 0.5871], ["Ga", 0.1647, 0.3345, 0.5861], ["Ga", 0.3345, 0.6674, 0.5888], ["Ga", 0.3403, 0.1728, 0.5879], ["Ga", 0.498, 0.5025, 0.5871], ["Ga", 0.6707, 0.8385, 0.5876], ["Ga", 0.4982, 0.0, 0.59], ["Ga", 0.6687, 0.3343, 0.5872], ["Ga", 0.8339, 0.6677, 0.5869], ["Ga", 0.8346, 0.1703, 0.5869], ["N", 0.1687, 0.6682, 0.5739], ["N", 0.333, 0.0014, 0.5751], ["N", 0.1716, 0.1696, 0.5744], ["N", 0.3316, 0.5017, 0.5734], ["N", 0.501, 0.8354, 0.5747], ["N", 0.504, 0.3378, 0.5739], ["N", 0.667, 0.6696, 0.5745], ["N", 0.8369, 0.0043, 0.5738], ["N", 0.6645, 0.1651, 0.5745], ["N", 0.8329, 0.5008, 0.5733], ["N", 0.0014, 0.8368, 0.5742], ["N", 0.9991, 0.3352, 0.5729], ["Ga", 0.1676, 0.667, 0.5332], ["Ga", 0.3337, 0.0002, 0.5338], ["Ga", 0.1677, 0.167, 0.5332], ["Ga", 0.3331, 0.5008, 0.533], ["Ga", 0.4998, 0.8338, 0.5338], ["Ga", 0.5007, 0.3341, 0.5331], ["Ga", 0.6666, 0.6672, 0.5334], ["Ga", 0.8337, 0.0005, 0.5331], ["Ga", 0.6658, 0.1659, 0.5335], ["Ga", 0.8331, 0.4999, 0.5328], ["Ga", 0.0005, 0.8339, 0.5332], ["Ga", 0.9997, 0.3336, 0.5326], ["N", 0.0, 0.5, 0.5196], ["N", 0.1667, 0.8333, 0.5196], ["N", 0.0, 0.0, 0.5196], ["N", 0.1667, 0.3333, 0.5196], ["N", 0.3333, 0.6667, 0.5196], ["N", 0.3333, 0.1667, 0.5196], ["N", 0.5, 0.5, 0.5196], ["N", 0.6667, 0.8333, 0.5196], ["N", 0.5, 0.0, 0.5196], ["N", 0.6667, 0.3333, 0.5196], ["N", 0.8333, 0.6667, 0.5196], ["N", 0.8333, 0.1667, 0.5196], ["Ga", 0.0, 0.5, 0.4786], ["Ga", 0.1667, 0.8333, 0.4786], ["Ga", 0.0, 0.0, 0.4786], ["Ga", 0.1667, 0.3333, 0.4786], ["Ga", 0.3333, 0.6667, 0.4786], ["Ga", 0.3333, 0.1667, 0.4786], ["Ga", 0.5, 0.5, 0.4786], ["Ga", 0.6667, 0.8333, 0.4786], ["Ga", 0.5, 0.0, 0.4786], ["Ga", 0.6667, 0.3333, 0.4786], ["Ga", 0.8333, 0.6667, 0.4786], ["Ga", 0.8333, 0.1667, 0.4786], ["N", 0.1667, 0.6667, 0.4652], ["N", 0.3333, 1.0, 0.4652], ["N", 0.1667, 0.1667, 0.4652], ["N", 0.3333, 0.5, 0.4652], ["N", 0.5, 0.8333, 0.4652], ["N", 0.5, 0.3333, 0.4652], ["N", 0.6667, 0.6667, 0.4652], ["N", 0.8333, 1.0, 0.4652], ["N", 0.6667, 0.1667, 0.4652], ["N", 0.8333, 0.5, 0.4652], ["N", 0.0, 0.8333, 0.4652], ["N", 1.0, 0.3333, 0.4652], ["Ga", 0.1667, 0.6667, 0.4242], ["Ga", 0.3333, 1.0, 0.4242], ["Ga", 0.1667, 0.1667, 0.4242], ["Ga", 0.3333, 0.5, 0.4242], ["Ga", 0.5, 0.8333, 0.4242], ["Ga", 0.5, 0.3333, 0.4242], ["Ga", 0.6667, 0.6667, 0.4242], ["Ga", 0.8333, 1.0, 0.4242], ["Ga", 0.6667, 0.1667, 0.4242], ["Ga", 0.8333, 0.5, 0.4242], ["Ga", 0.0, 0.8333, 0.4242], ["Ga", 1.0, 0.3333, 0.4242], ["N", 0.0, 0.5, 0.4108], ["N", 0.1667, 0.8333, 0.4108], ["N", 0.0, 0.0, 0.4108], ["N", 0.1667, 0.3333, 0.4108], ["N", 0.3333, 0.6667, 0.4108], ["N", 0.3333, 0.1667, 0.4108], ["N", 0.5, 0.5, 0.4108], ["N", 0.6667, 0.8333, 0.4108], ["N", 0.5, 0.0, 0.4108], ["N", 0.6667, 0.3333, 0.4108], ["N", 0.8333, 0.6667, 0.4108], ["N", 0.8333, 0.1667, 0.4108], ["Ga", 0.0, 0.5, 0.3699], ["Ga", 0.1667, 0.8333, 0.3699], ["Ga", 0.0, 0.0, 0.3699], ["Ga", 0.1667, 0.3333, 0.3699], ["Ga", 0.3333, 0.6667, 0.3699], ["Ga", 0.3333, 0.1667, 0.3699], ["Ga", 0.5, 0.5, 0.3699], ["Ga", 0.6667, 0.8333, 0.3699], ["Ga", 0.5, 0.0, 0.3699], ["Ga", 0.6667, 0.3333, 0.3699], ["Ga", 0.8333, 0.6667, 0.3699], ["Ga", 0.8333, 0.1667, 0.3699], ["N", 0.1667, 0.6667, 0.3565], ["N", 0.3333, 1.0, 0.3565], ["N", 0.1667, 0.1667, 0.3565], ["N", 0.3333, 0.5, 0.3565], ["N", 0.5, 0.8333, 0.3565], ["N", 0.5, 0.3333, 0.3565], ["N", 0.6667, 0.6667, 0.3565], ["N", 0.8333, 1.0, 0.3565], ["N", 0.6667, 0.1667, 0.3565], ["N", 0.8333, 0.5, 0.3565], ["N", 0.0, 0.8333, 0.3565], ["N", 1.0, 0.3333, 0.3565], ["H", 0.3333, 1.0, 0.3351], ["H", 0.1667, 0.1667, 0.3351], ["H", 0.3333, 0.5, 0.3351], ["H", 0.5, 0.8333, 0.3351], ["H", 0.6667, 0.6667, 0.3351], ["H", 0.6667, 0.1667, 0.3351], ["H", 0.8333, 0.5, 0.3351], ["H", 0.0, 0.8333, 0.3351], ["H", 1.0, 0.3333, 0.3351], ["Ga", 0.0027, 0.5005, 0.9998], ["Ga", 0.1673, 0.832, 0.9979], ["Ga", 0.9988, 0.9961, 0.0009], ["Ga", 0.1654, 0.3326, 0.0017], ["Ga", 0.3422, 0.6726, 0.9931], ["Ga", 0.3317, 0.1651, 0.0013], ["Ga", 0.4968, 0.4958, 0.0], ["Ga", 0.6681, 0.8338, 0.0012], ["Ga", 0.4967, 0.9988, 0.0017], ["Ga", 0.6648, 0.3266, 0.0008], ["Ga", 0.8275, 0.6586, 0.0003], ["Ga", 0.8306, 0.1648, 0.9999], ["N", 0.173, 0.6682, 0.0115], ["N", 0.3284, 0.9973, 0.0138], ["N", 0.1644, 0.1644, 0.0139], ["N", 0.3336, 0.503, 0.0121], ["N", 0.5, 0.8323, 0.0126], ["N", 0.5, 0.3317, 0.0135], ["N", 0.663, 0.663, 0.0134], ["N", 0.8346, 0.0005, 0.0139], ["N", 0.6657, 0.1628, 0.0145], ["N", 0.8326, 0.4955, 0.0137], ["N", 0.9983, 0.8275, 0.0129], ["N", 0.9981, 0.3315, 0.0136], ["Ga", 0.1688, 0.6675, 0.0529], ["Ga", 0.3319, 0.999, 0.0545], ["Ga", 0.1662, 0.1663, 0.0547], ["Ga", 0.3338, 0.5021, 0.0535], ["Ga", 0.4988, 0.832, 0.0538], ["Ga", 0.5004, 0.3335, 0.0545], ["Ga", 0.6662, 0.666, 0.0544], ["Ga", 0.8336, 0.0005, 0.0546], ["Ga", 0.6669, 0.1662, 0.0548], ["Ga", 0.8337, 0.4995, 0.0544], ["Ga", 0.0004, 0.8323, 0.054], ["Ga", 0.9993, 0.3332, 0.0544], ["N", 0.0, 0.5, 0.0678], ["N", 0.1667, 0.8333, 0.0678], ["N", 0.0, 0.0, 0.0678], ["N", 0.1667, 0.3333, 0.0678], ["N", 0.3333, 0.6667, 0.0678], ["N", 0.3333, 0.1667, 0.0678], ["N", 0.5, 0.5, 0.0678], ["N", 0.6667, 0.8333, 0.0678], ["N", 0.5, 0.0, 0.0678], ["N", 0.6667, 0.3333, 0.0678], ["N", 0.8333, 0.6667, 0.0678], ["N", 0.8333, 0.1667, 0.0678], ["Ga", 0.0, 0.5, 0.1087], ["Ga", 0.1667, 0.8333, 0.1087], ["Ga", 0.0, 0.0, 0.1087], ["Ga", 0.1667, 0.3333, 0.1087], ["Ga", 0.3333, 0.6667, 0.1087], ["Ga", 0.3333, 0.1667, 0.1087], ["Ga", 0.5, 0.5, 0.1087], ["Ga", 0.6667, 0.8333, 0.1087], ["Ga", 0.5, 0.0, 0.1087], ["Ga", 0.6667, 0.3333, 0.1087], ["Ga", 0.8333, 0.6667, 0.1087], ["Ga", 0.8333, 0.1667, 0.1087], ["N", 0.1667, 0.6667, 0.1221], ["N", 0.3333, 1.0, 0.1221], ["N", 0.1667, 0.1667, 0.1221], ["N", 0.3333, 0.5, 0.1221], ["N", 0.5, 0.8333, 0.1221], ["N", 0.5, 0.3333, 0.1221], ["N", 0.6667, 0.6667, 0.1221], ["N", 0.8333, 1.0, 0.1221], ["N", 0.6667, 0.1667, 0.1221], ["N", 0.8333, 0.5, 0.1221], ["N", 0.0, 0.8333, 0.1221], ["N", 1.0, 0.3333, 0.1221], ["Ga", 0.1667, 0.6667, 0.1631], ["Ga", 0.3333, 1.0, 0.1631], ["Ga", 0.1667, 0.1667, 0.1631], ["Ga", 0.3333, 0.5, 0.1631], ["Ga", 0.5, 0.8333, 0.1631], ["Ga", 0.5, 0.3333, 0.1631], ["Ga", 0.6667, 0.6667, 0.1631], ["Ga", 0.8333, 1.0, 0.1631], ["Ga", 0.6667, 0.1667, 0.1631], ["Ga", 0.8333, 0.5, 0.1631], ["Ga", 0.0, 0.8333, 0.1631], ["Ga", 1.0, 0.3333, 0.1631], ["N", 0.0, 0.5, 0.1765], ["N", 0.1667, 0.8333, 0.1765], ["N", 0.0, 0.0, 0.1765], ["N", 0.1667, 0.3333, 0.1765], ["N", 0.3333, 0.6667, 0.1765], ["N", 0.3333, 0.1667, 0.1765], ["N", 0.5, 0.5, 0.1765], ["N", 0.6667, 0.8333, 0.1765], ["N", 0.5, 0.0, 0.1765], ["N", 0.6667, 0.3333, 0.1765], ["N", 0.8333, 0.6667, 0.1765], ["N", 0.8333, 0.1667, 0.1765], ["Ga", 0.0, 0.5, 0.2175], ["Ga", 0.1667, 0.8333, 0.2175], ["Ga", 0.0, 0.0, 0.2175], ["Ga", 0.1667, 0.3333, 0.2175], ["Ga", 0.3333, 0.6667, 0.2175], ["Ga", 0.3333, 0.1667, 0.2175], ["Ga", 0.5, 0.5, 0.2175], ["Ga", 0.6667, 0.8333, 0.2175], ["Ga", 0.5, 0.0, 0.2175], ["Ga", 0.6667, 0.3333, 0.2175], ["Ga", 0.8333, 0.6667, 0.2175], ["Ga", 0.8333, 0.1667, 0.2175], ["N", 0.1667, 0.6667, 0.2309], ["N", 0.3333, 1.0, 0.2309], ["N", 0.1667, 0.1667, 0.2309], ["N", 0.3333, 0.5, 0.2309], ["N", 0.5, 0.8333, 0.2309], ["N", 0.5, 0.3333, 0.2309], ["N", 0.6667, 0.6667, 0.2309], ["N", 0.8333, 1.0, 0.2309], ["N", 0.6667, 0.1667, 0.2309], ["N", 0.8333, 0.5, 0.2309], ["N", 0.0, 0.8333, 0.2309], ["N", 1.0, 0.3333, 0.2309], ["H", 0.3333, 1.0, 0.2522], ["H", 0.1667, 0.1667, 0.2522], ["H", 0.3333, 0.5, 0.2522], ["H", 0.5, 0.8333, 0.2522], ["H", 0.6667, 0.6667, 0.2522], ["H", 0.6667, 0.1667, 0.2522], ["H", 0.8333, 0.5, 0.2522], ["H", 0.0, 0.8333, 0.2522], ["H", 1.0, 0.3333, 0.2522], ["O", 0.083, 0.9764, 0.764], ["Ga", 0.5093, 0.833, 0.6424], ["Ga", 0.5782, 0.9789, 0.8204], ["Ga", 0.1631, 0.2871, 0.8346], ["N", 0.7187, 0.1516, 0.8054], ["O", 0.9092, 0.0207, 0.9102], ["O", 0.0929, 0.6124, 0.9068], ["O", 0.5308, 0.9696, 0.7166], ["Ga", 0.298, 0.7353, 0.7907], ["Ga", 0.9836, 0.1645, 0.7157], ["O", 0.1815, 0.005, 0.6634], ["O", 0.5543, 0.3847, 0.8748], ["N", 0.0376, 0.3535, 0.8291], ["O", 0.7764, 0.6296, 0.7236], ["Ga", 0.1569, 0.5285, 0.7359], ["Ga", 0.9935, 0.3374, 0.6466], ["N", 0.4485, 0.1076, 0.9117], ["O", 0.6467, 0.472, 0.6685], ["N", 0.3511, 0.6951, 0.9527], ["Ga", 0.4153, 0.0063, 0.7666], ["N", 0.3125, 0.3384, 0.6683], ["O", 0.6799, 0.3158, 0.9622], ["Ga", 0.1634, 0.6542, 0.6457], ["O", 0.146, 0.1913, 0.8005], ["Ga", 0.286, 0.1476, 0.8092], ["O", 0.436, 0.1527, 0.7923], ["Ga", 0.4076, 0.2356, 0.8955], ["N", 0.1641, 0.8921, 0.8754], ["O", 0.6825, 0.8316, 0.9623], ["Ga", 0.3161, 0.3265, 0.9456], ["O", 0.1477, 0.1474, 0.7152], ["N", 0.625, 0.7179, 0.911], ["Ga", 0.7378, 0.81, 0.8296], ["O", 0.3723, 0.5341, 0.8537], ["Ga", 0.5365, 0.1469, 0.7146], ["O", 0.8356, 0.205, 0.72], ["Ga", 0.3871, 0.7941, 0.7025], ["N", 0.599, 0.8453, 0.8396], ["O", 0.8731, 0.8924, 0.803], ["O", 0.9742, 0.9687, 0.9621], ["O", 0.9137, 0.5558, 0.8669], ["Ga", 0.73, 0.4043, 0.8675], ["O", 0.972, 0.6549, 0.6674], ["O", 0.0258, 0.3221, 0.9086], ["Ga", 0.6723, 0.9499, 0.7004], ["O", 0.6783, 0.3345, 0.6264], ["Ga", 0.9527, 0.4302, 0.8926], ["Ga", 0.6235, 0.4714, 0.7072], ["O", 0.3578, 0.0578, 0.7334], ["O", 0.1557, 0.8144, 0.6269], ["O", 0.4879, 0.4865, 0.96], ["Ga", 0.8315, 0.9996, 0.9459], ["O", 0.8725, 0.8557, 0.6687], ["O", 0.8016, 0.2781, 0.8692], ["O", 0.8969, 0.3782, 0.7717], ["O", 0.3223, 0.1709, 0.9624], ["Ga", 0.8156, 0.5034, 0.6465], ["Ga", 0.0017, 0.3297, 0.9475], ["Ga", 0.7936, 0.1843, 0.7614], ["O", 0.837, 0.346, 0.667], ["O", 0.791, 0.4012, 0.912], ["O", 0.2271, 0.8374, 0.7734], ["N", 0.3376, 0.6675, 0.6295], ["Ga", 0.0673, 0.6989, 0.7005], ["Ga", 0.6654, 0.1676, 0.6484], ["O", 0.8428, 0.1825, 0.6259], ["Ga", 0.8036, 0.8321, 0.8956], ["Ga", 0.001, 0.8275, 0.6462], ["Ga", 0.0446, 0.4162, 0.7939], ["Ga", 0.6529, 0.6501, 0.9448], ["Ga", 0.7601, 0.5499, 0.8065], ["O", 0.4649, 0.4876, 0.6248], ["O", 0.3451, 0.2982, 0.8348], ["O", 0.1433, 0.4902, 0.6662], ["Ga", 0.4916, 0.4706, 0.8477], ["O", 0.4685, 0.0126, 0.8503], ["O", 0.0433, 0.8402, 0.7151], ["N", 0.169, 0.958, 0.8212], ["N", 0.8141, 0.642, 0.9599], ["O", 0.9271, 0.66, 0.7863], ["O", 0.2851, 0.7373, 0.8306], ["Ga", 0.2704, 0.8914, 0.8447], ["O", 0.7201, 0.0463, 0.6681], ["O", 0.9971, 0.1671, 0.6713], ["O", 0.9247, 0.7708, 0.9104], ["N", 0.8294, 0.1618, 0.9589], ["O", 0.936, 0.1438, 0.7602], ["N", 0.0046, 0.498, 0.9594], ["Ga", 0.986, 0.0487, 0.783], ["Ga", 0.1732, 0.6646, 0.9426], ["Ga", 0.1548, 0.1598, 0.656], ["O", 0.6808, 0.3403, 0.7167], ["O", 0.8508, 0.6662, 0.6248], ["O", 0.4727, 0.8956, 0.7873], ["Ga", 0.8559, 0.3684, 0.7051], ["O", 0.7183, 0.3888, 0.8268], ["O", 0.3717, 0.189, 0.627], ["Ga", 0.4911, 0.9901, 0.8893], ["O", 0.4065, 0.7921, 0.8897], ["Ga", 0.8448, 0.002, 0.6483], ["N", 0.2705, 0.2702, 0.9086], ["O", 0.8663, 0.8465, 0.8593], ["Ga", 0.8561, 0.5399, 0.7521], ["O", 0.2395, 0.776, 0.6814], ["O", 0.9965, 0.5011, 0.6251], ["O", 0.16, 0.3255, 0.9624], ["O", 0.6894, 0.4414, 0.7742], ["O", 0.3196, 0.6886, 0.7328], ["O", 0.1962, 0.5535, 0.7771], ["O", 0.0019, 0.0088, 0.6266], ["O", 0.6561, 0.6056, 0.8275], ["N", 0.9907, 0.5396, 0.7247], ["Ga", 0.984, 0.815, 0.947], ["Ga", 0.8263, 0.4814, 0.9468], ["Ga", 0.0624, 0.9584, 0.854], ["N", 0.4955, 0.9986, 0.6309], ["Ga", 0.2983, 0.4819, 0.645], ["O", 0.522, 0.7859, 0.6806], ["Ga", 0.4969, 0.7801, 0.924], ["O", 0.6173, 0.9942, 0.9176], ["O", 0.8218, 0.948, 0.7173], ["O", 0.4575, 0.4122, 0.7235], ["Ga", 0.0304, 0.7183, 0.8873], ["Ga", 0.2888, 0.3415, 0.7076], ["O", 0.6802, 0.8675, 0.6261], ["N", 0.1661, 0.8403, 0.9558], ["Ga", 0.4226, 0.718, 0.8547], ["O", 0.0791, 0.1386, 0.861], ["Ga", 0.0755, 0.8446, 0.789], ["Ga", 0.8431, 0.257, 0.8336], ["Ga", 0.6483, 0.145, 0.9427], ["Ga", 0.8617, 0.8085, 0.7061], ["Ga", 0.3335, 0.0207, 0.9443], ["Ga", 0.1737, 0.0106, 0.7294], ["O", 0.1438, 0.3676, 0.7226], ["O", 0.5079, 0.1509, 0.6755], ["O", 0.6094, 0.152, 0.7565], ["O", 0.4872, 0.0289, 0.9641], ["Ga", 0.3556, 0.0348, 0.6493], ["Ga", 0.4793, 0.3616, 0.6487], ["Ga", 0.0792, 0.1871, 0.8986], ["Ga", 0.6343, 0.2643, 0.7917], ["O", 0.1454, 0.3293, 0.6247]]}, "definitions": "The barrier for holes is the channel's valence edge less the insulator's, and that for electrons is the insulator's conduction edge less the channel's. By our own rule, the glass's valence edge passes over one filled level for every 20 anions, which in oxides usually puts it 0.2 to 0.7 eV under the highest, and with nitrogen can put it further. Its conduction edge passes over up to as many empty levels that are spread over fewer than ten atoms.", "run_times": ["r²SCAN and HSE06 on the channel's crystal (4 atoms): 11 s on 16 vCPUs (Intel Xeon).", "melt, quench and vibrations of the glass with PET-MAD, 6 runs (130 atoms): 6,587 to 6,992 s each on 4 vCPUs (AMD EPYC).", "r²SCAN relaxation of the glass in the DFT code, 6 runs (130 atoms): 190 to 612 s each on 16 vCPUs (AMD EPYC, Intel Xeon).", "levels of the glass in the DFT code, once with HSE06 and twice with dielectric-dependent PBE0, 6 runs (130 atoms): 542 to 1,882 s each on 16 vCPUs (AMD EPYC, Intel Xeon).", "melt and quench of the insulator on the channel with PET-MAD, 10 runs (311 atoms): 1,259 to 1,841 s each on 16 vCPUs (AMD EPYC).", "r²SCAN relaxation of the stack in the DFT code, 10 runs (401 atoms): 357 to 1,162 s each on 16 vCPUs (Intel Xeon)."]}